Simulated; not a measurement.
{"formula": "Cu2Cd0.5Zn0.5GeSe4", "space_group": "I-42m", "property": "random alloy", "of": {"alloy": "Cu2Cd1-xZnxGeSe4", "x": 0.5}, "method": {"name": "r²SCAN on a special quasirandom cell of 96 atoms, at 0 K and without the entropy of mixing; the gap is HSE06's without spin–orbit coupling, self-consistent on one k-point, plus what a dense mesh adds in the end members, and with degenerate band edges averaged", "program": "The DFT code, and icet 4.0 for the arrangement", "known_error": "In our tests on 80 compounds of Cu or Ag, HSE06 missed the measured gap by 0.35 eV on average, and was usually too narrow; in 15 alloys, mostly of tetrahedral semiconductors, its bowing was 0.2 eV off on average."}, "notes": ["The gap with spin–orbit coupling is HSE06's, less the 0.05 eV that the coupling takes from the end members' gaps in r²SCAN, in proportion.", "In our tests two codes' mixing energies differed by up to 1.3 meV per atom, which here would be 0.04 eV in the interaction parameter.", "The cell has only 12 shared sites, so it is a rough stand-in for a random alloy.", "The distances are means over each shared site's 4 nearest atoms.", "The formation energy is relative to fcc Cu, hcp Cd, hcp Zn, diamond Ge and trigonal Se.", "Coordinates of k are in the reciprocal axes of the conventional cell."], "structure": {"cell": {"a": 5.672, "c": 11.154}, "sites": [["Cu", "4d", 0, 0.5, 0.25], [{"Cd": 0.5, "Zn": 0.5}, "2a", 0, 0, 0], ["Ge", "2b", 0, 0, 0.5], ["Se", "8i", 0.2376, 0.2376, 0.3679]], "relaxed_in": "r²SCAN", "starting_structure": "one between the relaxed Cu2CdGeSe4 and Cu2ZnGeSe4, both begun in the structure of Cu2CdGeSe4, which is a calculated one from the Materials Project"}, "values": {"band_gap_eV": 0.84, "band_gap_with_spin_orbit_eV": 0.79, "gap_type": "direct", "valence_top_at": "Γ", "conduction_bottom_at": "Γ", "gaps_to_the_conduction_edge_at_other_points_eV": {"zone-boundary point k = (0.5, 0.5, 0)": 1.17}, "bowing_at_this_x_eV": -0.04, "end_members_gaps_in_this_structure_eV": {"Cu2CdGeSe4": 0.85, "Cu2ZnGeSe4": 0.81}, "mixing_energy_meV_per_atom": 1.6, "interaction_parameter_eV_per_shared_site": 0.051, "formation_energy_eV_per_atom": -0.424, "density_g_per_cm3": 5.6, "volume_Å3_per_atom": 22.43, "volume_above_vegards_law_percent": 0.0, "mean_nearest_neighbour_distances_Å": {"Cd–Se": 2.65, "Zn–Se": 2.49}}, "ground_state": {"method": "r²SCAN", "program": "dft", "energy_above_hull_meV_per_atom": 7}, "notes_on_the_results": {"notes": ["Among measured and predicted phases the hull is of Cu5Ge2Se7 (C2), CdSe (P6_3mc), ZnSe (F-43m), GeSe2 (P2_1/c) and Ge, and lies 5 meV per atom below the end members in this structure, from which the mixing energy is taken.", "The structure is the supercell's average, in Cu2CdGeSe4's symmetry, and the atoms lie up to 0.15 Å from its sites. A learned potential took the relaxation's first steps, and DFT finished it."]}, "run_times": {"this_property": ["r²SCAN single point, 5 runs (8 atoms): from 6 s (75 k-points, light settings) to 15 s (200 k-points) on 4 vCPUs (AMD EPYC), summing to 49 s.", "r²SCAN relaxation (8 atoms, 5×5×5 k-mesh, 4 steps): 17 s on 4 vCPUs (AMD EPYC).", "r²SCAN single point with band energies, 3 runs (8 atoms, 147 k-points): from 8 s (bands at 3 k-points) to 15 s (bands at 70 k-points) on 4 vCPUs (AMD EPYC), summing to 31 s.", "The learned potential PET-MAD, first guess at the structure, which DFT may not use (8 atoms): 16 s on 4 vCPUs (Intel Xeon).", "r²SCAN single point, 7 runs (8 atoms): from 16 s (200 k-points, light settings) to 39 s (600 k-points) on 4 vCPUs (Intel Xeon), summing to 2.6 min.", "r²SCAN relaxation (8 atoms, 245 k-points, 4 steps): 36 s on 4 vCPUs (Intel Xeon).", "r²SCAN relaxation (96 atoms, 2×2×2 k-mesh, 4 steps): 5.2 min on 16 vCPUs (Intel Xeon).", "r²SCAN single point with band energies, 5 runs (8 atoms): from 9 s (12 k-points, bands at 2 k-points) to 49 s (245 k-points, bands at 114 k-points) on 4 vCPUs (Intel Xeon), summing to 1.9 min.", "r²SCAN single point with band energies (96 atoms, 1 k-point, bands at 3 k-points): 93 s on 16 vCPUs (Intel Xeon).", "The learned potential PET-MAD, relaxations of the shaken end members, with the choice of their supercell (96 atoms): 41 s on 4 vCPUs (Intel Xeon).", "HSE06 single point with band energies, 4 runs (8 atoms, bands at 2 k-points): from 25 s (12 k-points) to 33 s (75 k-points) on 16 vCPUs (Intel Xeon), summing to 1.9 min.", "icet and the learned potential PET-MAD, search for a special quasirandom structure, and its relaxation to start DFT from (96 atoms): 57 s on 4 vCPUs (Intel Xeon).", "r²SCAN+SOC single point with band energies, 2 runs (8 atoms, 12 k-points, bands at 2 k-points): 27 to 28 s each on 4 vCPUs (Intel Xeon).", "HSE06 single point with unfolded bands (96 atoms, 1 k-point, bands at 2 k-points): 24 min on 32 vCPUs (AMD EPYC).", "Together these used 16 vCPU-hours.", "Its runs, timed or not, include those on its pure end members."]}}